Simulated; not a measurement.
{"formula": "Ba3Bi2TeO9", "space_group": "P-3c1", "property": "relaxed structure and ground state", "method": {"name": "rVV10", "program": "VASP 6.6.1", "in_general": "The crystal is relaxed with density functional theory in VASP, a plane-wave PAW code, using rVV10, a nonlocal van der Waals functional, with spin. DFT starts from a learned potential's guess (PET-MAD or PET-OMat) where that lies near the starting structure, and from the starting structure too where the guess goes far. A few collinear magnetic orders are tried wherever a moment survives, and the relaxation keeps the starting symmetry unless such an order lowers it. All this is at 0 K, for perfectly ordered crystals, without zero-point energy, spin–orbit coupling or a Hubbard U. VASP gives the energies, forces and stresses, and our own optimiser moves the atoms and the cell, with the stress corrected for the finite cutoff.", "caveats": ["Spin–orbit coupling, which is left out, may narrow this gap. In our tests on 266 insulators with bismuth, pooled over methods from PBE and r²SCAN to hybrids and G₀W₀, it took 0.45 eV off the gap in the median, and up to 1.7."]}, "values": {"volume_Å3_per_atom": 17.03, "density_g_per_cm3": 7.16, "formation_energy_eV_per_atom": -2.104, "band_gap_eV": 2.01, "least_direct_gap_eV": 2.05, "magnetic_order": "none"}, "structure": {"cell": {"a": 6.283, "c": 14.942}, "sites": [["Ba", "2a", 0, 0, 0.25], ["Ba", "4d", "1/3", "2/3", 0.0834], ["Bi", "4d", "1/3", "2/3", 0.3335], ["Te", "2b", 0, 0, 0], ["O", "6f", 0.4378, 0, 0.25], ["O", "12g", 0.0717, 0.2875, 0.924]], "relaxed_in": "rVV10", "starting_structure": "a measured one from the Crystallography Open Database", "before_relaxation": {"space_group": "P-3c1", "cell": {"a": 6.183, "c": 14.864}, "sites": [["Ba", "2a", 0, 0, 0.25], ["Ba", "4d", "1/3", "2/3", 0.081], ["Bi", "4d", "1/3", "2/3", 0.3314], ["Te", "2b", 0, 0, 0], ["O", "6f", 0.4543, 0, 0.25], ["O", "12g", 0.0866, 0.2882, 0.926]]}}, "measured": ["Measured at an unlisted temperature: a = 6.183 Å and c = 14.864 Å (Park and Woodward, International Journal of Inorganic Materials 2, 153, 2000; COD 1521722). The relaxed volume is 3.8% larger. In the measured cell, the relaxed fractional coordinates put every atom within 0.11 Å of its measured place."], "notes_on_the_results": {"notes": ["Relaxed Ba₃Bi₂TeO₉: space group P-3c1, 30 atoms in the primitive cell, 17.03 Å³ per atom, 7.16 g/cm³", "Neighbours: Ba1 has 9 O (3 at 2.75 and 6 at 3.07 Å) [3 more O at 3.53 Å]. Ba2 has 9 O (3 at 2.70, 3 at 3.10 and 3 at 3.18 Å) [3 more O at 3.60 Å]. Bi has 6 O (3 at 2.24 and 3 at 2.51 Å). Te has 6 O at 1.99 Å [TeO₆ octahedron]. O1 has 2 Bi at 2.24 Å (160° apart) and 3 Ba (1 at 2.75 and 2 at 3.10 Å). O2 has 1 Te at 1.99 Å, 1 Bi at 2.51 Å and 3 Ba (1 at 2.70, 1 at 3.07 and 1 at 3.18 Å). The shortest Ba–Bi distance is 3.73 Å.", "Formation energy: −2.104 eV per atom, from bcc Ba (space group Im-3m), rhombohedral Bi (space group R-3m), trigonal Te (space group P3_121) and O₂ molecules.", "Magnetism: no moments survive from a start with parallel spins.", "Band gap (rVV10): 2.01 eV, indirect, from a point near k = (0.01, 0.24, 0.11) to a point near k = (0, 0.35, 0.3). At their nearest, the two edges' k-points lie 0.14 Å⁻¹ apart. The least direct gap is 2.05 eV, at a point near k = (0.01, 0.31, 0.29). Spin–orbit coupling, which is left out, may narrow this gap. In our tests on 266 insulators with bismuth, pooled over methods from PBE and r²SCAN to hybrids and G₀W₀, it took 0.45 eV off the gap in the median, and up to 1.7. Here k is in the reciprocal axes of the conventional cell."]}, "run_times": {"this_calculation": ["VASP, rVV10 single point, 2 runs (30 atoms): 1.9 min (9 k-points, spin-polarised, light settings) and 3.1 min (50 k-points) on 32 vCPUs (AMD EPYC).", "The learned potential PET-OMat, finite-difference Hessian to precondition DFT's relaxation (30 atoms): 16 s on 4 vCPUs (AMD EPYC).", "VASP, rVV10 relaxation (30 atoms, 9 k-points, 3 steps): 3.1 min on 32 vCPUs (AMD EPYC).", "VASP, rVV10 single point with band energies (30 atoms, 36 k-points, bands at 158 k-points): 22 min on 32 vCPUs (AMD EPYC).", "Together these used 16 vCPU-hours."]}}